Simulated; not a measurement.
{"formula": "GaTa4Se8", "space_group": "F-43m", "property": "surface energy and work function", "of": {"face": "(1 0 0)", "termination": "4 Se, with 2 Ta at 0.34 Å beneath it as cut"}, "method": {"name": "r²SCAN on a slab", "program": "dft", "known_error": "In our r²SCAN tests, work functions were 0.2 eV too low on average and up to 0.7 (37 faces of 16 crystals), and five elements' mean surface energies within 21% of measurement; compounds' are untested."}, "notes": ["The surface stress is rough: in our test on one face of a metal, it went from 0.8 to 1.9 N/m with the mesh and the thickness.", "The cut breaks 7.3 Ta–Se (2.79 Å) bonds per nm², for the two new faces together.", "The slab is bare and stoichiometric. A learned potential (PET-OMat) chose its cut and starting positions, from which r²SCAN relaxed it. A reconstruction may have been missed, and no other thickness was tried.", "The values leave out spin–orbit coupling."], "caution": "Some of these results are doubtful; see the notes after them.", "values": {"surface_energy_J_per_m2": 0.35, "work_function_eV": 4.68, "tensile_surface_stress_averaged_over_directions_N_per_m": 1.0, "outer_atoms_move_out_from_slab_middle_A": {"Se": 0.06}}, "structure": {"cell": {"a": 10.442}, "sites": [["Ga", "4a", 0, 0, 0], ["Ta", "16e", 0.3979, 0.3979, 0.3979], ["Se", "16e", 0.1348, 0.1348, 0.1348], ["Se", "16e", 0.6352, 0.6352, 0.6352]], "relaxed_in": "r²SCAN", "starting_structure": "a measured one from the Crystallography Open Database", "slab": {"atoms": 26, "thickness_A": 10.4, "surface_cell": {"a": 7.38, "b": 7.38, "gamma": 90.0}}}, "ground_state": {"method": "r²SCAN", "program": "dft", "energy_above_hull_meV_per_atom": 2, "magnetic_order": "none"}, "notes_on_the_results": {"notes": ["The atoms of so soft a crystal can stay where the learned potential left them, with forces under the limit, so the outer atoms' moves are unsure.", "The remaining notes are on the crystal's structure and ground state.", "The ground state's Fermi level lies about 0.3 eV above a gap of about 0.4 eV, with 1 electron between them for every 13 atoms."]}, "run_times": {"this_property": ["The learned potential PET-OMat, first guess at the structure, which DFT may not use (13 atoms): 7 s on 4 vCPUs (AMD EPYC).", "The learned potential PET-OMat, screening and relaxations of candidate slabs, 3 runs (at most 112 atoms): from 82 s (1 face) to 5.3 min (7 faces) on 16 vCPUs (AMD EPYC), summing to 8.6 min.", "r²SCAN relaxation in a fixed cell, 3 runs (cell with vacuum): from 24 s (26 atoms, 25 k-points, 5 steps) to 93 s (39 atoms, 20 k-points, 9 steps) on 16 vCPUs (AMD EPYC), summing to 2.5 min.", "r²SCAN single point, 3 runs (cell with vacuum): from 26 s (26 atoms, 64 k-points) to 89 s (39 atoms, 48 k-points) on 16 vCPUs (AMD EPYC), summing to 2.5 min.", "r²SCAN single point, 3 runs (13 atoms): from 2.6 min (704 k-points) to 3.1 min (864 k-points) on 4 vCPUs (AMD EPYC), summing to 8.6 min.", "Together these used 4.2 vCPU-hours.", "These runs were for 3 cuts of its faces together."]}}